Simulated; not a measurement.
{"formula": "RbTmHgTe3", "space_group": "Cmcm", "property": "relaxed structure and formation energy", "method": {"name": "r²SCAN+rVV10", "program": "our DFT code"}, "notes": ["A learned potential took the relaxation's first steps, and DFT finished it. No distortion of lower symmetry was looked for, except any that an order of spins or orbitals brings, so the crystal may be unstable against one.", "The values with spin–orbit coupling rest on a further run, with no atom moved. All the others leave it out.", "The hull is built from a list of measured and predicted phases of these elements, in the same method. Most of those were relaxed by a learned potential and then loosely by DFT, which in a few left the potential's cell as it was.", "A label such as Te1 counts that element's sites, in the structure's order.", "Our list of phases has no other structure of this formula, so none was compared.", "Tm is calculated as trivalent, with its 4f electrons held in the core, so their moment and levels are left out. Its PAW file is pslibrary's, regenerated with an added f projector that was set by agreement with VASP.", "Holding 4f in the core leaves false steps in formation energy from one lanthanide to the next. The energy above the hull mostly cancels these steps. A frozen 4f shell overstates the lanthanides' contraction. In our r²SCAN tests against measured cells, insulators' volumes were typically 2% too large with Pr or Nd and 1 to 2% too small with Dy to Tm, against 0.5% too large with Y, La or Lu. Tm's empty 4f level may really lie below the conduction band, and narrow the gap.", "The gap in r²SCAN+rVV10 is typically 20 to 30% too narrow, by our tests.", "With spin–orbit coupling a gap in r²SCAN+rVV10 is usually too narrow, so it needn't be nearer the real one than the gap without.", "Its values with spin–orbit coupling are our DFT code's without it, plus the changes that VASP finds in r²SCAN, since our DFT code can't add it with our PAW files that hold 4f electrons in the core."], "structure": {"cell": {"a": 4.424, "b": 15.982, "c": 11.626}, "sites": [["Rb", "4c", 0, 0.2458, 0.25], ["Tm", "4a", 0, 0, 0], ["Hg", "4c", 0, 0.5446, 0.25], ["Te", "4c", 0, 0.9297, 0.25], ["Te", "8f", 0, 0.3701, 0.5421]], "relaxed_in": "r²SCAN+rVV10", "before_relaxation": {"source": "a calculated one from the Alexandria database", "space_group": "Cmcm", "cell": {"a": 4.48, "b": 16.621, "c": 11.764}, "sites": [["Rb", "4c", 0, 0.2445, 0.25], ["Tm", "4a", 0, 0, 0], ["Hg", "4c", 0, 0.542, 0.25], ["Te", "4c", 0, 0.9302, 0.25], ["Te", "8f", 0, 0.3746, 0.542]]}}, "values": {"formation_energy_eV_per_atom": -1.135, "energy_above_hull_meV_per_atom": 0, "band_gap_eV": 1.22, "gap_is_direct": true, "least_direct_gap_eV": 1.22, "density_g_per_cm3": 6.77, "volume_Å3_per_atom": 34.25, "magnetic_order_without_4f_moments": "none", "formation_energy_with_spin_orbit_eV_per_atom": -1.129, "band_gap_with_spin_orbit_eV": 1.0, "least_direct_gap_with_spin_orbit_eV": 1.0, "dimensions_of_bonding": 3, "is_polar": false, "nearest_neighbours_Å": {"Hg–Te": 2.78, "Tm–Te": 3.07, "Rb–Te": 3.68}, "neighbours": {"Rb": "8 Te (2 at 3.68, 4 at 3.76 and 2 at 3.93 Å) and 2 Hg at 3.90 Å", "Tm": "6 Te (4 at 3.07 and 2 at 3.12 Å) [TmTe₆ octahedron, angles 85 to 95°]", "Hg": "4 Te (2 at 2.78 and 2 at 2.87 Å) [HgTe₄ tetrahedron, angles 101 to 121°]", "Te1": "2 Hg at 2.87 Å, 2 Tm at 3.12 Å and 2 Rb at 3.68 Å", "Te2": "1 Hg at 2.78 Å, 2 Tm at 3.07 Å and 3 Rb (2 at 3.76 and 1 at 3.93 Å)"}, "shortest_distances_of_other_pairs_Å": {"Tm–Hg": 3.72}, "lowest_mixture_of_other_formulas": [{"formula": "RbTmTe2", "space_group": "P6_3/mmc", "share_of_atoms": 0.667, "formation_energy_eV_per_atom": -1.619, "structure_is_by_analogy": true}, {"formula": "HgTe", "space_group": "F-43m", "share_of_atoms": 0.333, "formation_energy_eV_per_atom": -0.161, "structure_is_from": "the Materials Project"}], "energy_above_that_mixture_meV_per_atom": -2}, "notes_on_the_results": {"notes": ["Through its 6 Te, Tm shares edges with 2 Tm and 4 Hg, and corners with 2 Tm (Tm–Te–Tm 138°). Through its 4 Te, Hg shares edges with 4 Tm, and corners with 2 Hg (Hg–Te–Hg 101°). That count leaves out Rb.", "The formation energy is relative to bcc Rb, hcp Tm (taken without spin, though weak 5d moments would lower that metal by about 25 meV per atom in r²SCAN with 4f frozen), solid Hg and trigonal Te.", "No moments survive from a start with parallel spins.", "The band gap is direct, at Γ.", "In VASP's r²SCAN, the gap with spin–orbit coupling is 1.01 eV, against 1.23 eV without it. Its band edges weren't searched for again with spin–orbit coupling, so its gap with that may be too wide."], "on_the_method": {"known_error": "On compounds with a large volume per atom in our tests, it missed measured formation enthalpies by 0.06 eV per atom and volumes by 1.7% on average. Its competing phases and elements may have used any of our builds. Put on one zero, their energies agreed within 0.13 meV per atom in nine of ten, but about one magnetic run in fifty ended in another state."}}, "run_times": {"relaxation_and_ground_state": ["The learned potential PET-OMat, first guess at the structure, which DFT may not use (12 atoms): 9 s on 4 vCPUs (AMD EPYC).", "Our DFT code, r²SCAN+rVV10 single point, 2 runs (12 atoms): 26 s (24 k-points, spin-polarised) and 32 s (120 k-points) on 4 vCPUs (Intel Xeon).", "Our DFT code, r²SCAN+rVV10 relaxation (12 atoms, 24 k-points, 8 steps): 63 s on 4 vCPUs (Intel Xeon).", "Our DFT code, r²SCAN+rVV10 single point with band energies (12 atoms, 24 k-points, bands at 49 k-points): 17 s on 16 vCPUs (Intel Xeon).", "Our DFT code, r²SCAN+rVV10 single point with band energies (12 atoms, 24 k-points, bands at 8 k-points): 27 s on 4 vCPUs (Intel Xeon)."]}}